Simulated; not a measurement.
{"formula": "Ti2Co5AlB2", "space_group": "P4/mbm", "property": "a calculation that gave no result", "of": {"calculation": "magnetocrystalline anisotropy", "settings": {"functional": "r2SCAN", "self-consistent": false}}, "method": {"name": "magnetocrystalline anisotropy, for the crystal as relaxed in r²SCAN", "program": "dft"}, "notes": ["The remaining notes are on the crystal's structure and ground state.", "r²SCAN puts the magnetic metals Cr, Fe and Co too low in energy beside many of their compounds, so one that has been made can seem unstable, most of all where that element is among its competing phases.", "r²SCAN can give a metal moments that are too large, or that the real one lacks, and can choose the wrong order."], "structure": {"cell": {"a": 8.481, "c": 2.898}, "sites": [["Ti", "4g", 0.1758, 0.6758, 0], ["Co", "2c", 0, 0.5, 0.5], ["Co", "8j", 0.0699, 0.2203, 0.5], ["Al", "2a", 0, 0, 0], ["B", "4g", 0.3792, 0.8792, 0]], "relaxed_in": "r²SCAN", "starting_structure": "a calculated one from the Alexandria database"}, "ground_state": {"method": "r²SCAN", "program": "dft", "energy_above_hull_meV_per_atom": 41, "magnetic_order": "ferromagnetic"}, "notes_on_the_results": {"notes": ["The anisotropy is not settled, since the spins' response to spin–orbit coupling comes out unstable. An unstable response may be the method's fault, or the calculated collinear order may be no minimum."]}, "run_times": {"this_calculation": ["r²SCAN single point with force-theorem magnetic anisotropy, stopped by an error, 3 runs (20 atoms, 325 k-points, spin-polarised): 48 s to 2.3 min each on 16 vCPUs (AMD EPYC), summing to 4.1 min."]}}